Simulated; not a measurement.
{"property": "adsorption energy beyond DFT", "adsorbate": "RuO4", "adsorbate_name": "ruthenium tetroxide", "adsorbate_formula": "O4Ru", "surface": "bare Ru(0001)", "series": ["Adsorption of compounds of Ru on bare Ru(0001), changing the ligands", "Adsorption of RuO4 on the close-packed faces of bare metals, changing the metal", "Adsorption of RuO4 on the metals, nitrides and oxides that meet in selective deposition, changing the surface", "Adsorption of RuO4 on Ru(0001), changing how the surface is ended"], "definition": "The energy of the slab with one adsorbate, less those of the relaxed clean slab and the free adsorbate, so that a negative one means binding. It has no zero-point, thermal or spin–orbit term.", "slab": "The slab was cut from the bulk crystal, with 4 atomic layers. The lowest 2 are held at the bulk's places. Its cell has 64 Ru, and one adsorbate on one side, which is 0.99 per nm².", "structures": "A value beyond DFT is from single points on r²SCAN+rVV10's lattice and structures, and not at its own minimum. The structure with the adsorbate is the lowest found in which it stays whole, from poses that learned potentials proposed. Its Ru is bonded to 1 Ru of the surface; 2 of its O are each bonded to 2 Ru of the surface; 1 of its O is bonded to 3 Ru of the surface.", "methods": {"RPA": "Exact exchange and the RPA's correlation on PBEsol's orbitals, with PAW, cutoffs of 570 eV for the orbitals and 200 eV for the response, and the DFT code's own corrections for that cutoff and for the mesh. It takes the whole slab, without spin, in a cell 22 Å high, with a shifted 2×2 mesh, and the free adsorbate in a box. The slab has Fermi–Dirac smearing of 0.1 eV.", "the functionals": "Plane-wave PAW DFT, with a dipole correction and Gaussian smearing of 0.2 eV, extrapolated to none. r²SCAN+rVV10 relaxed the slabs at a cutoff of 570 eV with a shifted 2×2 mesh, and their energies are single points with a shifted 3×3 mesh. rev-vdW-DF2 and vdW-DF2 each relaxed the lowest structure and its references again, with no search of its own (so a looser form may be lower in it) and with the slab scaled to its own lattice, at 510 eV (570 for vdW-DF2). The free adsorbate is in a box, at Γ with 0.01 eV of smearing. The DFT code's cutoffs are the middle of a smooth edge, and its single points have its search for lower electronic states. The slab's runs have no spin, and that with the adsorbate was tested for a magnetic state."}, "known_errors": {"beyond DFT": "This sort of face and adsorbate is unchecked against measurements. Against 16 measured energies of NH₃ and small organic molecules on Cu, Ag, Au and Pt, RPA erred by 0.12 eV (18%) on average, and missed our marks for changes between like cases; r²SCAN+rVV10 erred by 0.22 eV (31%) in the same cases. In tests of convergence alone, a finer mesh or a higher response cutoff moved the RPA by 0.01 eV (1%) on average.", "the functionals": "Against 16 measured energies of NH₃ and small organic molecules on Cu, Ag, Au and Pt, r²SCAN+rVV10 failed our check. It missed them by 0.22 eV on average (31% of their mean), always binding too strongly, and changes between like cases by 0.22 eV (42%). The other methods' errors in the energies were 11% in rev-vdW-DF2, 34% in vdW-DF2 and 55% in RPBE (4 cases). None of those adsorbates had Ru. Against the RPA on its own structures, on Cu, Ru, Mo and TiN, r²SCAN+rVV10 bound molecules more strongly by 0.42 eV on average (44%, in 38 cases), and atoms and radicals by 0.45 eV (12%, in 17). rev-vdW-DF2 did so by 21% and 13%. In 70 random cases, two searches that were at least as thorough as this one differed by over 0.05 eV in five (by up to 1.2 eV, or about 50%), and in a sixth only one of them found a minimum with the molecule whole. So a lower structure is missed in a few per cent or more. In 25 cases, 1.3 to 2 times the area moved the energy by 0.02 eV on average (1%), and 0.19 at most. On ten metallic faces two more held layers moved CO's and O's energies by 0.06 eV on average (2%), and by 0.13 at most."}, "notes": ["In r²SCAN+rVV10 the search also met a lower product of a reaction, so the whole adsorbate is at best metastable."], "doubts": ["Some of these results are doubtful; see the notes after them."], "adsorption_energy_eV": {"RPA": -4.92, "r²SCAN+rVV10": -5.27}, "agreement": "All the methods agree on the sign.", "structure": {"about": "In Å, from the slab's nearest atom, with z along the outward normal.", "cell_ang": [[10.788, 0.0, 0.0], [-5.394, 9.343, 0.0], [0.0, 0.0, 23.0]], "adsorbate": ["Ru 1.89 -0.59 2.03", "O 0.15 -1.58 1.30", "O 2.73 -2.39 1.56", "O 0.75 1.05 1.57", "O 2.77 -0.09 3.36"], "nearest_atoms_of_the_slab": ["Ru 0.00 0.00 0.00", "Ru 1.45 -2.51 -0.01", "Ru 4.07 -2.43 0.01", "Ru 1.38 2.23 0.01", "Ru -1.32 -2.43 -0.04", "Ru 2.81 -0.04 -0.13", "Ru 2.73 -4.78 -0.10", "Ru -1.32 2.24 -0.10", "Ru 0.03 -1.66 -2.17", "Ru -2.70 -0.08 -0.10", "Ru 0.03 -4.81 -0.10", "Ru 2.75 -1.66 -2.15", "Ru 1.38 0.70 -2.15"]}, "notes_on_the_results": {"doubts": ["It counts as whole, but has 3 Ru–O bonds stretched by over 18%, and so has gone part of the way to a reaction."]}, "run_times": ["the RPA on PBEsol's orbitals, in the DFT code (69 atoms): 168 s on one H100.", "the RPA on PBEsol's orbitals, in the DFT code (64 atoms): 150 s on one H200.", "the RPA on PBEsol's orbitals, for the free adsorbate, in the DFT code (5 atoms): 15 s on one H200."]}